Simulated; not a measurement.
{"formula": "HfTiMn2", "space_group": "P4/mmm", "property": "magnetic ground state among collinear orders", "method": {"name": "r²SCAN", "program": "dft", "known_error": "On metals of V to Ni other than oxides and halides in our tests, it told rightly whether a magnet has a net moment or is an antiferromagnet in 82 of 96, made strong magnets' net moments 14% too large on average, and gave moments to 13 of 22 that have no magnetic order. Its competing phases and elements may have used any of our builds. Put on one zero, their energies agreed within 0.13 meV per atom in nine of ten, but about one magnetic run in fifty ended in another state."}, "notes": ["The moments are spins alone, and a site's is that within a sphere whose radius is about 0.4 of its atom's shortest bond.", "The values with spin–orbit coupling rest on a further run, with no atom moved and the spins started along c. All the others leave it out.", "Moments that are too large can reverse the polarisation's sign, as they do in iron.", "In our tests r²SCAN made most magnetic metals' net moments too large, a few by over half. A weak moment can be several times too large, and even a large one may not be real.", "r²SCAN's large moments on Mn made several metals' volumes over 5% too large in our tests."], "caution": "Some of these results are doubtful; see the notes after them.", "values": {"magnetic_order": "ferrimagnetic", "kind_of_order_is_decided_in_this_method": true, "net_moment_μB_per_formula_unit": 3.56, "magnetisation_T": 0.64, "site_moments_μB": {"Hf": -0.43, "Ti": -1.19, "Mn": 3.04}, "spin_polarisation_at_fermi_level_percent": -56, "with_spin_orbit": {"sizes_of_spin_moments_μB": {"Hf": 0.43, "Ti": 1.19, "Mn": 3.04}, "net_spin_moment_μB_per_formula_unit": 3.58}, "without_it_on_the_same_k_points": {"sizes_of_spin_moments_μB": {"Hf": 0.43, "Ti": 1.19, "Mn": 3.03}, "net_spin_moment_μB_per_formula_unit": 3.55}, "list_of_orders": [{"order": "the ground state's order (spins opposed in all of the Mn–Ti pairs at 2.76 Å, none of the Mn–Mn pairs at 3.16 Å and none at 3.23 Å)", "energy_meV_per_magnetic_atom": 0}, {"order": "spins opposed in none of the Mn–Mn pairs at 3.16 Å and all at 3.23 Å (no moment on Ti)", "energy_meV_per_magnetic_atom": 95}, {"order": "spins opposed in half of the Mn–Mn pairs at 3.16 Å and none at 3.23 Å (no moment on Ti)", "energy_meV_per_magnetic_atom": 121}]}, "structure": {"cell": {"a": 4.493, "c": 3.229}, "sites": [["Hf", "1a", 0, 0, 0], ["Ti", "1c", 0.5, 0.5, 0], ["Mn", "2e", 0, 0.5, 0.5]], "relaxed_in": "r²SCAN", "starting_structure": "a calculated one from the Alexandria database"}, "ground_state": {"method": "r²SCAN", "program": "dft", "energy_above_hull_meV_per_atom": 111}, "notes_on_the_results": {"notes": ["By their coarse meshes of k-points, the list's energies can be several meV off.", "The polarisation is averaged over about 0.1 eV, and is negative since it favours the minority spin.", "This is the lowest state found from ten collinear starts. The list's distances and energies, per Mn, are from rougher runs with fewer k-points, on the structure relaxed from parallel spins. Some spins of a parallel start turned over by themselves, so there is no relaxed parallel state to compare with. The list leaves out further states, from +133 up."]}}